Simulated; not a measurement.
{"formula": "C12H12N10O10S2Zn", "space_group": "P-1", "property": "electronic permittivity and Born charges", "method": {"name": "HSE06 perturbation theory, with the ions held, on the structure from r²SCAN+rVV10", "program": "dft", "known_error": "In our tests of HSE06 on 19 crystals without moments, the electronic permittivity was typically 2% from the measured one, and at worst 35% too low, but no tested crystal was molecular or hydrogen-bonded."}, "notes": ["The indices and the reflectance, at normal incidence, hold well below the gap and above the vibrations, and the polarisability is by Clausius and Mossotti's relation. A single permittivity is a mean over directions, and the single index and the reflectance follow from the mean electronic permittivity. The principal indices are listed lowest first, and the birefringence is their spread.", "Tensors have x along a and y in the plane of a and b, and a Born tensor is that of the atom at its site's listed position, with a row for each direction of the field. An element's sites are numbered in the structure's order.", "The structure's stability wasn't tested in HSE06.", "The remaining notes are on the crystal's structure and ground state.", "The gap in r²SCAN+rVV10 is typically 20 to 30% too narrow, by our tests."], "structure": {"cell": {"a": 6.534, "b": 8.744, "c": 9.95, "alpha": 64.37, "beta": 77.02, "gamma": 82.52}, "sites": [["Zn", "1a", 0, 0, 0], ["C", "2i", 0.0341, 0.3672, 0.7294], ["C", "2i", 0.1604, 0.5018, 0.6577], ["C", "2i", 0.163, 1.0003, 0.6709], ["C", "2i", 0.2664, 0.7831, 0.8574], ["C", "2i", 0.2701, 0.3131, 0.8686], ["C", "2i", 0.2847, 0.9034, 0.6057], ["O", "2i", 0.2851, 0.9183, 0.0902], ["O", "2i", 0.3224, 0.0732, 0.2052], ["O", "2i", 0.3487, 0.7985, 0.3193], ["O", "2i", 0.3911, 0.3513, 0.4344], ["O", "2i", 0.4047, 0.4773, 0.1538], ["N", "2i", 0.1048, 0.2512, 0.859], ["N", "2i", 0.1526, 0.9243, 0.8263], ["N", "2i", 0.3106, 0.4666, 0.7474], ["N", "2i", 0.319, 0.9314, 0.2064], ["N", "2i", 0.352, 0.7649, 0.7263], ["H", "2i", 0.1042, 0.6551, 0.3008], ["H", "2i", 0.0844, 0.1208, 0.6159], ["H", "2i", 0.1649, 0.6148, 0.5534], ["H", "2i", 0.2956, 0.6934, 0.9674], ["H", "2i", 0.3303, 0.9152, 0.4904], ["H", "2i", 0.3626, 0.2546, 0.9567], ["S", "2i", 0.4985, 0.5971, 0.717]], "relaxed_in": "r²SCAN+rVV10", "starting_structure": "a measured one from the Crystallography Open Database"}, "values": {"electronic_permittivity": 2.58, "refractive_index": 1.61, "principal_refractive_indices": [1.527, 1.619, 1.674], "birefringence": 0.147, "reflectance_below_the_gap": 0.054, "electronic_polarisability_Å3_per_formula_unit": 41.2, "electronic_permittivity_tensor": [[2.38, 0.05, 0.1], [0.05, 2.72, -0.11], [0.1, -0.11, 2.65]], "born_charges_e": [{"site": "Zn", "mean": 2.58, "tensor": [[2.35, 0.08, -0.42], [0.21, 2.73, 0.24], [0.24, -0.11, 2.67]]}, {"site": "C1", "mean": -0.03, "tensor": [[0.01, 0.02, -0.01], [-0.14, -0.17, -0.09], [0.2, -0.01, 0.08]]}, {"site": "C2", "mean": 0.03, "tensor": [[0.32, -0.02, 0.3], [0.46, -0.12, 0.28], [-0.13, 0.02, -0.12]]}, {"site": "C3", "mean": 0.02, "tensor": [[-0.04, -0.06, -0.05], [-0.01, -0.08, 0], [0.14, -0.17, 0.19]]}, {"site": "C4", "mean": 0.44, "tensor": [[0.3, -0.2, -0.19], [-0.36, 0.9, 0.67], [-0.13, 0.37, 0.12]]}, {"site": "C5", "mean": 0.46, "tensor": [[0.44, 0.41, -0.51], [0.43, 0.71, -0.58], [-0.32, -0.32, 0.22]]}, {"site": "C6", "mean": 0.02, "tensor": [[-0.03, -0.15, 0.17], [-0.34, 0.26, -0.59], [-0.04, -0.01, -0.16]]}, {"site": "O1", "mean": -1.26, "tensor": [[-1.12, -0.31, -0.67], [-0.24, -0.96, -0.41], [-0.72, -0.41, -1.69]]}, {"site": "O2", "mean": -1.03, "tensor": [[-0.5, -0.35, -0.15], [-0.23, -1.8, 0.05], [-0.12, 0.1, -0.79]]}, {"site": "O3", "mean": -1.13, "tensor": [[-0.62, 0.04, -0.33], [0.05, -1.12, 0.55], [-0.35, 0.54, -1.66]]}, {"site": "O4", "mean": -1.12, "tensor": [[-0.95, 0.03, 0.39], [-0.03, -1.07, -0.02], [0.26, -0.06, -1.35]]}, {"site": "O5", "mean": -1.15, "tensor": [[-1.27, 0.09, -0.62], [0.02, -1.02, 0.19], [-0.28, 0.08, -1.16]]}, {"site": "N1", "mean": -0.79, "tensor": [[-0.82, -0.33, 0.22], [-0.54, -0.94, 0.21], [0.16, 0.22, -0.63]]}, {"site": "N2", "mean": -0.78, "tensor": [[-0.51, 0.2, 0.15], [0.35, -1.17, -0.16], [0.04, -0.15, -0.68]]}, {"site": "N3", "mean": -1.06, "tensor": [[-1.3, -0.63, 0.24], [-1.12, -1.36, 0.46], [0.36, 0.33, -0.5]]}, {"site": "N4", "mean": 2.01, "tensor": [[0.66, 0.56, 1.02], [0.25, 2.74, -0.18], [0.93, -0.22, 2.64]]}, {"site": "N5", "mean": -1.05, "tensor": [[-0.66, 0.38, 0.08], [0.93, -2.03, -0.24], [0.17, -0.24, -0.47]]}, {"site": "H1", "mean": 0.23, "tensor": [[0.28, 0.02, -0.01], [0.09, 0.26, 0.03], [-0.08, 0, 0.13]]}, {"site": "H2", "mean": 0.16, "tensor": [[0.22, 0.08, -0.02], [0.07, 0.13, 0.01], [-0.06, 0.05, 0.13]]}, {"site": "H3", "mean": 0.24, "tensor": [[0.15, -0.02, -0.01], [-0.03, 0.24, -0.01], [-0.03, 0.01, 0.33]]}, {"site": "H4", "mean": 0.26, "tensor": [[0.25, -0.04, 0.09], [0.01, 0.19, -0.07], [0.07, -0.07, 0.36]]}, {"site": "H5", "mean": 0.28, "tensor": [[0.23, 0.1, 0.05], [0.07, 0.18, 0.11], [0.01, 0.1, 0.44]]}, {"site": "H6", "mean": 0.27, "tensor": [[0.2, -0.05, 0.05], [-0.09, 0.22, -0.12], [0.07, -0.05, 0.4]]}, {"site": "S", "mean": 3.69, "tensor": [[3.58, 0.19, 0.01], [0.29, 4.64, -0.23], [-0.28, -0.07, 2.85]]}]}, "ground_state": {"method": "r²SCAN+rVV10", "program": "dft", "energy_above_hull_meV_per_atom": 444, "magnetic_order": "none"}, "run_times": {"this_property": ["HSE06 single point (47 atoms, 8 k-points): 21 s on 16 vCPUs (Intel Xeon).", "HSE06 DFPT permittivity and Born charges with their ground state (47 atoms, 8 k-points, further k-points of its own for the field's response): 4.5 min on 16 vCPUs (Intel Xeon).", "Together these used 77 vCPU-minutes."]}}